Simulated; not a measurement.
{"material": "HfMo₂ on AlGaN₂(0001)", "family": "contacts to nitride semiconductors", "design": {"semiconductor": "AlGaN2", "face": "(0001)", "contact": "HfMo2"}, "name": "HfMo₂ on AlGaN₂(0001)", "semiconductor": "AlGaN2", "semiconductor_face": "(0001)", "contact": "HfMo2", "contact_structure": "relaxed from COD 1522747", "contact_space_group": "Fd-3m", "spin": "none, so any magnetic order is left out", "terminating_element": null, "segregated_element": null, "method": "Periodic cells of alternating semiconductor and contact, each with two interfaces and its own orientation of the contact, which takes the strain. The learned potential PET-MAD chose each cell's endings and arrangement. Our DFT code then relaxed all but the semiconductor's middle in r²SCAN (with that build's own PAW datasets, at 510 eV). That build's own runs of the bulk crystals set its energies and levels against tables of the crystals' lattices, energies of formation and HSE06 band edges. Those tables and the comparison with measurements were made beforehand, with older builds of our DFT code. A barrier joins r²SCAN's Fermi level to the bulk's HSE06 band edges through the electrostatic potential in that middle, with spin–orbit coupling in the valence edge. It is the named face's, and the interface energy is the mean of that face's and the opposite one's. The interface energy is against the bulk semiconductor and the strained contact, whose strain energy is the learned potential's, at the chemical potentials given, which are in the middle of any range that is left free, and against the pure element for any added atoms. That with no reservoir has each cell at the potentials that favour it least, of those that the two crystals allow with the difference between the two mixed elements held as given. A relaxation has settled once its forces are under 0.12 eV/Å and the next step promises under 0.03 eV, or once they are under 0.35 eV/Å and two steps have gained under 0.03 eV.", "check_against_measurements": {"summary": "This method failed its comparison with measurements on such contacts. Against published electron barriers of 13 contacts on GaN and AlN, it was 1.16 eV off (root mean square), though studies of n-type and p-type layers differ by more than that among themselves. Within one study, the difference between two contacts was 1.00 eV off, which is worse than the 0.42 eV of predicting none. AlGaN₂, BN, most compounds and interface energies are unchecked. That comparison came before the search was made to favour stoichiometric faces, and a rerun of most of its cases was still worse than predicting none. The calculated gaps of GaN and AlN are 3.15 and 5.61 eV, against a measured 3.43 (Liu et al., MRS Proceedings) and 6.02 (Physical Review B 82, 075208, 2010). So these values are this method's, and aren't known to be a real contact's.", "properties": {}}, "notes": ["with one cell, the barrier is that of the arrangement found, and another search could give a different one", "across this face the ordered alloy is a stack of pure planes, and each face is tried with only three of its four endings, so which parent compound's layer the contact meets, and a surplus of up to a plane, needn't be a preference", "on this polar face the barrier is rough, as the potential's slope in the semiconductor's middle is followed in a straight line to the face", "every interface is clean and at 0 K; the search lets the outer 3 to 4 Å of each crystal mix, which for a reactive metal can take up most or all of the contact, as that may be only 11 Å thick", "the search is short and can miss the lowest arrangement, and the barriers have no image lowering or band bending", "the k-mesh is shifted to leave out the zone's centre, so states at a band's very edge aren't sampled; a negative barrier means that the Fermi level lies in the band, and its size is rough", "VASP supplied the band edges' small steps from the k-mesh to the true extrema, and the spin–orbit shift", "the two mixed elements' chemical potentials differ as the energies of formation of AlN and GaN do, or as nearly as the contact allows", "in choosing the cells, any more or less N than a stoichiometric face has was priced at whichever end of the semiconductor's range of chemical potentials favours it least", "AlGaN₂ is an ordered crystal, which stands for the alloy with equal parts", "the search could add or remove outer atoms, so the element that meets the contact needn't be the one that usually ends this face"], "caution": "Some of these results are doubtful; see the notes after them.", "electron_barrier_eV": 1.17, "hole_barrier_eV": 3.02, "hse06_band_gap_eV": 4.18, "interface_energy_J_per_m2": 0.16, "interface_energy_with_no_reservoir_J_per_m2": 1.04, "values_are": "means over the cells", "cells_without_a_result": 0, "barrier_standard_error_eV": 0.27, "barrier_standard_error_is": "from the 0.27 eV by which such a contact's cells usually scatter", "chemical_potentials_against_the_elements_eV": {"Al": -2.6, "Ga": -0.65, "N": -0.65, "Hf": -0.25, "Mo": -0.13}, "cells": [{"contact_face": "(111)", "contact_strains_percent": [2.1, 2.1], "area_angstrom2": 25.7, "formula": "Al12Ga12Hf10Mo13N27", "electron_barrier_eV": 1.17, "hole_barrier_eV": 3.02, "interface_energy_J_per_m2": 0.16, "rough_electron_barrier_at_the_opposite_face_eV": 2.03, "depth_of_the_deepest_atom_whose_bonding_differs_from_the_bulks_angstrom": 5.0, "k_mesh": [6, 6, 1], "largest_force_eV_per_angstrom": 0.155, "relaxation_settled": true, "thickest_mixed_layer_angstrom": 1.5, "contact_atoms": 23, "contact_atoms_over_3.6_angstrom_from_the_semiconductors": 10, "structure_from_the_learned_potential": {"lattice_angstrom": [[-0.0, 5.448, 0.0], [-4.718, -2.724, 0.0], [-1.993, 0.969, 40.395]], "species": ["Mo", "Mo", "Mo", "Mo", "Hf", "Hf", "N", "N", "N", "Hf", "Ga", "Ga", "Ga", "N", "N", "N", "Al", "Al", "Al", "N", "N", "N", "Ga", "Ga", "Ga", "N", "N", "N", "Al", "Al", "Al", "N", "N", "N", "Ga", "Ga", "Ga", "N", "N", "N", "Al", "Al", "Al", "N", "N", "N", "Ga", "Ga", "Ga", "Al", "Al", "N", "N", "N", "Al", "Hf", "N", "N", "N", "Hf", "Mo", "Hf", "Mo", "Mo", "Mo", "Hf", "Mo", "Hf", "Mo", "Mo", "Mo", "Hf", "Mo", "Hf"], "cartesian_positions_angstrom": [[-2.365, 2.255, -16.755], [-2.342, -0.432, -16.755], [-0.025, 0.932, -16.754], [-3.159, 3.646, -14.79], [-4.728, 0.918, -14.491], [-1.584, 0.918, -14.005], [-4.558, 2.724, -13.329], [-1.657, 2.888, -13.333], [-3.25, -0.13, -13.325], [-3.154, 3.641, -12.093], [-0.045, 1.848, -9.878], [-3.154, 1.757, -9.882], [-1.518, 4.557, -9.877], [-0.004, 1.818, -7.896], [-1.568, 4.542, -7.896], [-3.145, 1.81, -7.899], [-4.716, 2.725, -7.313], [-1.575, 2.724, -7.314], [-3.145, -0.002, -7.314], [-3.147, -0.0, -5.431], [-0.0, 0.001, -5.431], [-1.575, 2.725, -5.431], [-4.72, -0.907, -4.757], [-1.573, 4.541, -4.757], [-3.146, 1.816, -4.757], [-4.718, -0.908, -2.798], [-1.573, 4.54, -2.798], [-3.145, 1.816, -2.798], [-3.145, 0.0, -2.226], [0.0, 0.0, -2.226], [-1.573, 2.724, -2.226], [-3.145, 0.0, -0.334], [0.0, 0.0, -0.334], [-1.573, 2.724, -0.334], [-4.718, -0.908, 0.334], [-1.573, 4.54, 0.334], [-3.145, 1.816, 0.334], [-4.718, -0.908, 2.3], [-1.573, 4.54, 2.3], [-3.145, 1.816, 2.3], [-3.145, 0.0, 2.872], [0.0, 0.0, 2.872], [-1.573, 2.724, 2.872], [-3.151, 0.0, 4.785], [-0.043, 0.013, 4.781], [-1.534, 2.734, 4.769], [-4.69, -0.907, 5.446], [-1.616, 4.532, 5.436], [-3.139, 1.837, 5.482], [0.171, 5.124, 7.594], [-1.748, 2.415, 7.686], [-1.572, -1.103, 7.506], [-4.719, -1.108, 7.563], [-3.185, 1.586, 8.72], [-3.109, -0.346, 8.529], [-3.454, 2.556, 10.561], [-2.943, -0.968, 10.309], [-2.127, 2.348, 12.045], [-0.214, -0.054, 11.993], [-2.032, -0.907, 12.295], [-0.451, 1.791, 13.0], [-3.613, 1.882, 13.588], [-3.535, -0.846, 15.083], [-1.222, 0.54, 15.137], [-1.191, 3.262, 15.158], [-3.569, 1.895, 16.76], [-2.007, -0.839, 17.256], [-0.42, 1.886, 17.811], [-2.779, 3.253, 19.4], [-0.422, 4.612, 19.411], [-2.779, 0.521, 19.402], [-0.421, 1.89, 21.01], [-3.566, 1.89, 21.567], [-1.995, -0.834, 22.139]]}, "structure_relaxed_in_r2scan": {"lattice_angstrom": [[0.0, 5.448, 0.0], [-4.718, -2.724, 0.0], [-1.994, 0.996, 40.432]], "species": ["Mo", "Mo", "Mo", "Mo", "Hf", "Hf", "N", "N", "N", "Hf", "Ga", "Ga", "Ga", "N", "N", "N", "Al", "Al", "Al", "N", "N", "N", "Ga", "Ga", "Ga", "N", "N", "N", "Al", "Al", "Al", "N", "N", "N", "Ga", "Ga", "Ga", "N", "N", "N", "Al", "Al", "Al", "N", "N", "N", "Ga", "Ga", "Ga", "Al", "Al", "N", "N", "N", "Al", "Hf", "N", "N", "N", "Hf", "Mo", "Hf", "Mo", "Mo", "Mo", "Hf", "Mo", "Hf", "Mo", "Mo", "Mo", "Hf", "Mo", "Hf"], "cartesian_positions_angstrom": [[-2.35, 2.234, -16.752], [-2.322, -0.448, -16.751], [-0.015, 0.922, -16.755], [-3.134, 3.628, -14.733], [-4.695, 0.899, -14.542], [-1.551, 0.901, -13.914], [-4.502, 2.69, -13.332], [-1.623, 2.899, -13.331], [-3.244, -0.159, -13.323], [-3.11, 3.623, -12.045], [-0.05, 1.865, -9.872], [-3.181, 1.734, -9.87], [-1.499, 4.588, -9.867], [-0.017, 1.827, -7.88], [-1.576, 4.551, -7.877], [-3.156, 1.816, -7.878], [-4.726, 2.733, -7.32], [-1.586, 2.732, -7.322], [-3.155, 0.004, -7.32], [-3.15, 0.001, -5.419], [-0.002, 0.004, -5.419], [-1.578, 2.728, -5.42], [-4.723, -0.905, -4.766], [-1.576, 4.543, -4.766], [-3.149, 1.818, -4.766], [-4.718, -0.908, -2.798], [-1.573, 4.54, -2.798], [-3.145, 1.816, -2.798], [-3.145, 0.0, -2.226], [0.0, 0.0, -2.226], [-1.573, 2.724, -2.226], [-3.145, 0.0, -0.334], [0.0, 0.0, -0.334], [-1.573, 2.724, -0.334], [-4.718, -0.908, 0.334], [-1.573, 4.54, 0.334], [-3.145, 1.816, 0.334], [-4.718, -0.908, 2.3], [-1.573, 4.54, 2.3], [-3.145, 1.816, 2.3], [-3.145, 0.0, 2.872], [0.0, 0.0, 2.872], [-1.573, 2.724, 2.872], [-3.15, 0.003, 4.784], [-0.046, 0.014, 4.765], [-1.535, 2.731, 4.76], [-4.69, -0.911, 5.452], [-1.612, 4.527, 5.443], [-3.14, 1.841, 5.482], [0.181, 5.121, 7.603], [-1.721, 2.416, 7.72], [-1.559, -1.111, 7.505], [-4.71, -1.115, 7.559], [-3.169, 1.592, 8.703], [-3.092, -0.347, 8.554], [-3.468, 2.558, 10.562], [-2.926, -0.985, 10.309], [-2.148, 2.307, 12.015], [-0.218, -0.041, 11.982], [-2.003, -0.945, 12.284], [-0.465, 1.791, 13.006], [-3.615, 1.877, 13.577], [-3.546, -0.844, 15.083], [-1.227, 0.533, 15.158], [-1.202, 3.252, 15.15], [-3.566, 1.9, 16.766], [-2.002, -0.833, 17.282], [-0.417, 1.898, 17.818], [-2.772, 3.262, 19.415], [-0.419, 4.615, 19.426], [-2.773, 0.533, 19.415], [-0.411, 1.897, 21.008], [-3.562, 1.898, 21.539], [-1.985, -0.827, 22.109]]}}], "notes_on_the_results": {"notes": ["in cell 1 one or more of the contact's atoms have at least four N neighbours, as in their nitride, which the mixed layer's thickness can miss; the barrier is that of this reacted interface", "in cell 1 the two interfaces together hold much more N than the semiconductor's formula gives, as the search could add and remove atoms; a real contact with less N to draw on could have another barrier", "the search could add or remove atoms at the chemical potentials given, as if from a reservoir, and the interface energy includes what that gained; had the two crystals been their only source, with pure elements left over or the alloy's proportions shifted, the same cells would give 1.04 J/m², or less if those elements reacted in turn"]}, "run_times": ["structure search with the learned potential PET-MAD (74 atoms): 298 s on 16 vCPUs (AMD EPYC).", "r²SCAN relaxation of a contact's cell in our DFT code (74 atoms): 311 s on 16 vCPUs (Intel Xeon).", "r²SCAN single point of a contact's cell in our DFT code (74 atoms): 128 s on 16 vCPUs (Intel Xeon).", "r²SCAN single point of the bulk semiconductor in our DFT code (4 atoms): 4 s on 16 vCPUs (AMD EPYC).", "r²SCAN single points of the bulk references in our DFT code, 3 runs (2 to 6 atoms): 5 to 19 s each on 8 vCPUs (AMD EPYC, Intel Xeon).", "r²SCAN single points of the bulk references in our DFT code, 4 runs (1 to 4 atoms): 4 to 7 s each on 16 vCPUs (AMD EPYC)."]}